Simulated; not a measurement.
{"formula": "Tl2CaMnBr6", "space_group": "R-3", "property": "electric field gradients and quadrupole couplings", "method": {"name": "r²SCAN+U+rVV10 (U = 1.7 eV on Mn)", "program": "dft", "known_error": "In our tests on 74 crystals, none a known magnet or with a U, 83 quadrupole couplings lay typically 10% from the measured ones, but small ones can be far off, and in four salts with nearly degenerate d orbitals Fe's Mössbauer splittings were mostly 1.6 to 3 times too large."}, "notes": ["The gradients are for atoms at rest. Vzz is the tensor's principal value of largest size. A coupling is the size of eQVzz/h, for the isotope's tabulated quadrupole moment Q (Stone, IAEA, INDC(NDS)-0833, 2021).", "Spin–orbit coupling is left out, which can move the gradients at and beside Tl. In our tests it moved some heavy elements' by next to nothing, and Bi's in Bi₂Se₃ by over half.", "We haven't compared a gradient at Tl with measurement, so the known error doesn't cover it.", "The gradients are those of the magnetic state, whose order, uneven filling of the orbitals or slight distortion can give a site a gradient or an asymmetry that the structure's symmetry forbids. Where it makes a site's atoms differ, the largest is given. An NQR line leaves out the hyperfine field of that order, which would split it.", "The remaining notes are on the crystal's structure and ground state.", "In our tests on five chlorides and bromides, the gap in r²SCAN with a U was up to 1.5 eV too narrow.", "With spin–orbit coupling a gap in r²SCAN+U+rVV10 is usually too narrow, so it needn't be nearer the real one than the gap without.", "r²SCAN+U+rVV10 can choose the wrong magnetic order, or give one to a crystal that really has none."], "values": {"sites": {"Tl": {"Vzz_1e21_V_per_m2": 6.85, "asymmetry": 0.0}, "Ca": {"Vzz_1e21_V_per_m2": 0.77, "asymmetry": 0.0, "isotope": "43Ca", "quadrupole_coupling_size_MHz": 0.758, "highest_NQR_line_MHz": 0.162}, "Mn": {"Vzz_1e21_V_per_m2": 0.4, "asymmetry": 0.0, "isotope": "55Mn", "quadrupole_coupling_size_MHz": 3.15, "highest_NQR_line_MHz": 0.946}, "Br": {"Vzz_1e21_V_per_m2": 12.1, "asymmetry": 0.07, "Vzz_axis": "towards a neighbouring Mn", "isotope": "79Br", "quadrupole_coupling_size_MHz": 90.5, "highest_NQR_line_MHz": 45.3}}}, "structure": {"cell": {"a": 7.734, "c": 18.15}, "sites": [["Tl", "6c", 0, 0, 0.2646], ["Ca", "3a", 0, 0, 0], ["Mn", "3b", 0, 0, 0.5], ["Br", "18f", 0.0157, 0.4316, 0.2496]], "relaxed_in": "r²SCAN+U+rVV10 (U = 1.7 eV on Mn)", "starting_structure": "a calculated one from the Alexandria database"}, "ground_state": {"method": "r²SCAN+U+rVV10", "program": "dft", "energy_above_hull_meV_per_atom": 41, "magnetic_order": "antiferromagnetic"}, "notes_on_the_results": {"notes": ["Among the atoms of Br, Vzz lies along 3 different directions.", "By Löwdin's projections, Br's p orbital along the axis of Vzz holds 1.80 electrons, and the two across it 1.86 each on average. These counts move charge from anions to cations, so they compare only between sites with like neighbours, and to about 0.03 electron. In our tests an imbalance of under 0.2 electron followed the gradient poorly.", "The remaining notes are on the crystal's structure and ground state.", "The spins lie 7.5 Å or more apart and hardly couple, so they would be paramagnetic at all but the lowest temperatures."]}, "run_times": {"this_property": ["r²SCAN+U+rVV10 single point with electric field gradients (20 atoms, 64 k-points, spin-polarised): 26 s on 16 vCPUs (Intel Xeon).", "r²SCAN+U+rVV10 single point (20 atoms, 64 k-points, spin-polarised): 45 s on 16 vCPUs (Intel Xeon).", "Together these used 19 vCPU-minutes."]}}